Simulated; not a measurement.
{"formula": "CaCuAs", "space_group": "P6_3/mmc", "property": "point defect", "of": {"defect": "Ca on Cu's site"}, "method": {"name": "HSE06 supercell at one k-point, with the atoms held where r²SCAN left them after a search in PBEsol, and corrected for its size", "program": "VASP 6.6.1, with our DFT code for the band gap and the permittivities, and pydefect 0.10.1 for the correction"}, "notes": ["Charges from +1 to −1 were calculated, in a supercell of 48 atoms whose images lie 10.7 Å apart. There, at one mean-value k-point, away from Γ, VASP relaxed ten defect structures with PBEsol, and then, with r²SCAN, the best at each charge that the defect held. A relaxation stops, often at its first step in the second functional, once it is predicted to gain under 4 meV more in the first or 8 meV in the second, and that gain is counted. One that runs out of steps may have up to 50 meV left. The size correction (after Kumagai and Oba) uses a static permittivity of 20 to 22 by axis.", "Only the nearest neighbours are listed, so longer bonds may be left out.", "A shallow level's depth isn't the hybrid's own, since the model takes its mass and permittivity from the study in r²SCAN."], "caution": "Some of these results are doubtful; see the notes after them.", "structure": {"cell": {"a": 4.158, "c": 7.945}, "sites": [["Ca", "2a", 0, 0, 0], ["Cu", "2c", "1/3", "2/3", 0.25], ["As", "2d", "1/3", "2/3", 0.75]], "relaxed_in": "r²SCAN", "starting_structure": "a calculated one from the Materials Project"}, "values": {"host_band_gap_eV": 0.52, "stable_charges": [1, 0], "transition_levels": [{"charges": "+1/0", "above_valence_band_eV": 0.49, "below_conduction_band_eV": 0.02, "kind": "shallow donor"}]}, "ground_state": {"method": "r²SCAN", "program": "our DFT code", "energy_above_hull_meV_per_atom": 0, "magnetic_order": "none"}, "notes_on_the_results": {"notes": ["VASP then ran HSE06 on two of the defect's structures and on the perfect cell, with the atoms held. Those are the states that were stable in r²SCAN or might become so, and the hybrid hasn't tested any other charge. The valence-band top is the perfect cell's highest level, moved by r²SCAN's step from its k-point to the true top, and the gap of 0.5 eV is HSE06's by our DFT code.", "As the Fermi level rises through the gap, the defect's charge goes from +1 to 0. (+1/0) is shallow: no deeper state of its electron was found, and a hydrogen-like model with a calculated band mass of 0.73 free-electron masses binds it by roughly 0.023 eV. No negative state was found to be stable in the gap.", "Counting from the valence-band top, the study from r²SCAN's energies, in the same gap, has (+1/0) shallow, about 0.023 eV from the conduction-band bottom by a hydrogen-like model.", "At a charge of +1, it has 4 As at 2.69 to 2.95 Å and 3 Ca at 3.03 to 3.06 Å, where Cu had 3 As at 2.40 Å and 3 Ca at 3.12 Å, and lies 0.8 Å off the site.", "In HSE06 some of the charge is in a band at a charge of 0, so that state is left out.", "At a charge of −1 the extra electrons spread widely from each of the search's usual starting structures that settled in PBEsol, whose conduction band lies too low. So four distorted starting structures were relaxed again at a k-point where that band lies 0.09 eV higher. None gave a settled structure with those electrons localised in the gap. A DX centre isn't ruled out.", "These further numbers aren't settled. A state at a charge of 0 isn't counted, since some of the charge is in a band. If it is counted, then by HSE06's own states, at +1 and 0, (+1/0) lies 0.00 eV inside the conduction band. The energy of so spread an electron depends on the cell. At its one k-point, the perfect crystal's lowest empty level lies 0.31 eV above the conduction-band bottom, and the electron gains up to 0.14 eV by exchange with itself.", "The remaining notes are on the crystal's structure and ground state.", "In r²SCAN, a gap as narrow as this crystal's is often half the real one, or less."], "on_the_method": {"known_error": "This sort of defect wasn't checked systematically, but donors' levels deeper than 0.1 eV were 0.3 eV from measured ones on average, and anion vacancies' 0.5 eV."}}, "run_times": {"this_property": ["Our DFT code, r²SCAN single point (6 atoms, 108 k-points): 4 s on 4 vCPUs (AMD EPYC).", "Our DFT code, HSE06 single point with band energies (6 atoms, 196 k-points, bands at 2 k-points): 40 s on 16 vCPUs (AMD EPYC).", "Our DFT code, r²SCAN single point with band energies (6 atoms, 196 k-points, bands at 4 k-points): 6 s on 4 vCPUs (AMD EPYC).", "Our DFT code, r²SCAN DFPT Γ-point phonons, permittivity and Born charges with their ground state (6 atoms, 256 k-points, further k-points of its own for the field's response): 41 s on 16 vCPUs (AMD EPYC).", "pydefect, finite-size charge corrections, 10 runs: 2 to 3 s each on 4 vCPUs, summing to 26 s.", "Its runs, timed or not, include those on the perfect crystal, and the semilocal search for the defect's structures."]}}